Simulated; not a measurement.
{"series": "Knocking W, kicked with one shared ligand, off bare W(110), along the normal, after a modification (added O)", "what_changes": "the coverage, and with it the site", "about": "These values are gathered from the members' own records, and the series may have further members that aren't given here. A pair of members is compared in the methods that have both. The methods disagree on it if two put it in opposite orders, each by more than any stated margin, and it's otherwise too close to tell if one is within that margin. Signs are counted likewise. A percentage is null where the mean size is within the margin. Agreement between methods doesn't show that they're right.", "quantities": [{"quantity": "the least kick that takes it off, in eV", "methods_and_checks": ["Molecular dynamics in r²SCAN in VASP, on few k-points, with each threshold found to within 3%. Where surfaces are compared, each has one site, chosen for its few bonds to the host, and beside a foreign atom if any is. It needn't be the easiest site. A group's atoms all get the same velocity, and the threshold for a recoil of just one of them could be quite different. A sample was searched again in other functionals. Three thresholds in r²SCAN were checked against electron-beam damage. A threshold's largest part is the energy to free an atom, which was checked by 24 elements' cohesive energies, without zero-point or spin–orbit terms. In r²SCAN those are a mean of 0.36 eV (6%) off, and the differences between elements 0.51 eV (25%), of which 94% have the right sign. The three thresholds meet the marks that were set beforehand, but those differences miss theirs, of 20%, so a comparison between elemental solids is rough."], "members": [{"member": "1 in the cell, or 1.2 per nm²: WO from atom 56, with 12 bonds to W", "note": "W leaves.", "r²SCAN": 11.3}, {"member": "3 in the cell, or 3.5 per nm²: WO from atom 48, with 12 bonds to W", "note": "W leaves.", "r²SCAN": 11.5}, {"member": "4 in the cell, or 4.7 per nm²: WO from atom 54, with 13 bonds to O and W", "note": "W leaves. It probably has to squeeze past another atom. Its own record lists doubts.", "r²SCAN": 15.2}, {"member": "6 in the cell, or 7.1 per nm²: WO from atom 48, with 13 bonds to O and W", "note": "W leaves. It probably has to squeeze past another atom.", "r²SCAN": 12.9}, {"member": "9 in the cell, or 10.6 per nm²: WO from atom 51, with 14 bonds to O and W", "note": "W leaves. It probably has to squeeze past another atom. Its own record lists doubts.", "r²SCAN": 16.9}, {"member": "18 in the cell, or 21.2 per nm²: WO from atom 55, with 15 bonds to O and W", "note": "The search was stopped unfinished, for want of computing time. A kick of 19.22 eV took the W off, as W₂O₅. The threshold may be much lower. Its own record lists doubts."}]}, {"quantity": "the frozen removal energy, in eV", "methods_and_checks": ["In VASP, on few k-points. The energy to take the kicked atoms far away with every atom frozen, theirs and the slab's, as single points on the r²SCAN structure. The slab and the free atoms are each neutral, and each the lowest that a few starting spins led to. The other methods start from r²SCAN's electronic states, and only rVV10 has long-range dispersion. Nothing relaxes, so it's more than a desorption energy. It can't be measured."], "members": [{"member": "1 in the cell, or 1.2 per nm²: WO from atom 56, with 12 bonds to W", "r²SCAN": 12.69, "r²SCAN+rVV10": 13.17, "PBEsol": 13.62, "RPBE": 11.2}, {"member": "3 in the cell, or 3.5 per nm²: WO from atom 48, with 12 bonds to W", "r²SCAN": 13.06, "r²SCAN+rVV10": 13.54, "PBEsol": 13.99, "RPBE": 11.56}, {"member": "4 in the cell, or 4.7 per nm²: WO from atom 54, with 13 bonds to O and W", "note": "Its own record lists doubts.", "r²SCAN": 13.37, "r²SCAN+rVV10": 13.87, "PBEsol": 14.27, "RPBE": 11.63}, {"member": "6 in the cell, or 7.1 per nm²: WO from atom 48, with 13 bonds to O and W", "r²SCAN": 13.41, "r²SCAN+rVV10": 13.91, "PBEsol": 14.34, "RPBE": 11.66}, {"member": "9 in the cell, or 10.6 per nm²: WO from atom 51, with 14 bonds to O and W", "note": "Its own record lists doubts.", "r²SCAN": 13.99, "r²SCAN+rVV10": 14.52, "PBEsol": 14.92, "RPBE": 12.01}, {"member": "18 in the cell, or 21.2 per nm²: WO from atom 55, with 15 bonds to O and W", "note": "Its own record lists doubts.", "r²SCAN": 13.51, "r²SCAN+rVV10": 14.08, "PBEsol": 14.27, "RPBE": 11.41}], "agreement": {"margin": 0.1, "all methods": {"on_each_member's_sign": {"agree": 6, "disagree": 0}, "on_each_pair's_order": {"agree": 9, "disagree": 3, "too_close_to_tell": 3}}, "r²SCAN+rVV10 against r²SCAN": {"on_each_member's_sign": {"agree": 6, "disagree": 0}, "on_each_pair's_order": {"agree": 13, "disagree": 0, "too_close_to_tell": 2}, "mean_difference": 0.51, "mean_absolute_difference_as_percent_of_the_mean_size": 3.8, "mean_absolute_difference_in_changes_between_members_as_percent_of_their_mean_size": 7.6}, "PBEsol against r²SCAN": {"on_each_member's_sign": {"agree": 6, "disagree": 0}, "on_each_pair's_order": {"agree": 12, "disagree": 0, "too_close_to_tell": 3}, "mean_difference": 0.897, "mean_absolute_difference_as_percent_of_the_mean_size": 6.7, "mean_absolute_difference_in_changes_between_members_as_percent_of_their_mean_size": 11.9}, "RPBE against r²SCAN": {"on_each_member's_sign": {"agree": 6, "disagree": 0}, "on_each_pair's_order": {"agree": 9, "disagree": 2, "too_close_to_tell": 4}, "mean_difference": -1.76, "mean_absolute_difference_as_percent_of_the_mean_size": 13.2, "mean_absolute_difference_in_changes_between_members_as_percent_of_their_mean_size": 57.0}}}]}